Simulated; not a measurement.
{"formula": "C7H6N4Zn", "space_group": "C2/c", "property": "point defect", "of": {"defect": "Zn vacancy"}, "method": {"name": "r²SCAN+rVV10 supercell at one k-point, searched from several starting structures in PBEsol, corrected for its size, and set against HSE06's band edges", "program": "VASP 6.6.1, with our DFT code for the band edges and the permittivity, and pydefect 0.10.1 for the correction"}, "notes": ["Charges from +4 to −2 were calculated, in a supercell of 72 atoms whose images lie 9.5 Å apart. There, at one mean-value k-point, away from Γ, VASP relaxed 17 defect structures with PBEsol, and then, with r²SCAN+rVV10, the best at each charge that the defect held. A relaxation stops, often at its first step in the second functional, once it is predicted to gain under 4 meV more in the first or 8 meV in the second, and that gain is counted. One that runs out of steps may have up to 50 meV left. The size correction (after Kumagai and Oba) uses a static permittivity of 2.8 to 3.2 by axis.", "Only the nearest neighbours are listed, so longer bonds may be left out.", "The remaining notes are on the crystal's structure and ground state.", "The gap in r²SCAN+rVV10 is typically 20 to 30% too narrow, by our tests."], "caution": "Some of these results are doubtful; see the notes after them.", "structure": {"cell": {"a": 9.575, "b": 14.187, "c": 7.054, "beta": 118.6}, "sites": [["Zn", "4e", 0, 0.0217, 0.25], ["C", "4e", 0, 0.7179, 0.25], ["C", "8f", 0.1469, 0.3407, 0.8223], ["C", "8f", 0.2166, 0.4009, 0.9999], ["C", "8f", 0.2445, 0.3495, 0.7278], ["N", "8f", 0.1353, 0.0904, 0.1579], ["N", "8f", 0.1538, 0.0582, 0.9901], ["H", "8f", 0.0128, 0.2358, 0.8813], ["H", "8f", 0.1804, 0.4171, 0.12], ["H", "8f", 0.2337, 0.317, 0.5827]], "relaxed_in": "r²SCAN+rVV10", "starting_structure": "a measured one from the Crystallography Open Database"}, "values": {"stable_charges": null, "transition_levels": null, "formation_energy_with_fermi_level_at_valence_band_top_eV": null, "formation_energy_with_fermi_level_in_mid_gap_eV": null}, "ground_state": {"method": "r²SCAN+rVV10", "program": "our DFT code", "energy_above_hull_meV_per_atom": 208, "magnetic_order": "none"}, "notes_on_the_results": {"notes": ["The band edges are HSE06's, by our DFT code, 5.2 eV apart. Aligned by the mean electrostatic potential, HSE06's valence-band top lies 0.42 eV below r²SCAN+rVV10's, and its conduction-band bottom 0.42 eV above r²SCAN+rVV10's, whose gap is 4.35 eV with the supercell's settings. Unless it is said below, a deep level stays put while those edges move, so its depth changes by that edge's shift.", "The defect's levels aren't settled, since at a charge of +4, +3, +2, +1, 0 and −2 the whole cell rearranged. Started from the same rearrangement, the perfect supercell gains nothing that matters in PBEsol, so the rearrangement is the defect's own, and reaches too far for this cell.", "The study goes on without counting those runs of the defect, so none of the numbers below is settled. That leaves no calculated state at a charge of +3, +1, 0 and −2, though one there may be stable. It may lie far lower, so any formation energy below may be far too high, and any charge beyond those that were calculated is a guess. As the Fermi level rises through the gap, the defect's charge goes from +2 to +1, then 0. (+2/+1) isn't settled: at a charge of +1, a state that holds its electron may be missing. (+1/0) isn't settled: at a charge of +1, a state that holds its electron may be missing. It isn't known whether the defect can turn negative. At a charge of +2 the hole has a wide orbital made of the band's own states, so that hole's energy is counted from the valence-band top, and moves with it from r²SCAN to HSE06.", "At a charge of +2, one H atom nearby moves 1.2 Å, and then has 1 C at 1.08 Å, while one other H atom moves 1.2 Å, and two C have formed a bond of 1.58 Å.", "Formation energy, not settled: 11.86 eV with the Fermi level in mid-gap (6.67 eV at the valence-band top and 16.55 eV or less at the conduction-band bottom), with a chemical potential, counted from the element at 0 K, of −0.65 eV for Zn, in equilibrium with elemental C, solid C₃H₆N₆, solid Zn(NH₂)₂ from the Materials Project and solid NH₃ from the Materials Project. By these energies the crystal can't form from H₂ and N₂ at 1000 K and 1 bar (−0.71 eV for H and −1.03 eV for N), so, of the growths that its competing phases allow, the one that needs the least of those gases is taken, whether or not it is the best. Under the conditions that favour it least, it costs 0.05 eV more. These energies put the crystal 208 meV per atom above its competing phases of other formulas, so it is taken as level with them, which narrows the chemical potentials' range or fixes them.", "At a charge of +4, +3, +2, +1, 0 and −2 at least one starting structure didn't settle, or rearranged the whole cell, and is left out.", "These further numbers aren't settled. States at a charge of +4, +1, 0 and −2 aren't counted, since the whole cell rearranged. If they are counted, then by r²SCAN+rVV10's own states, at +4, +2, +1, 0 and −2, (+2/+1) lies 1.34 eV inside the valence band, (+1/0) lies 0.45 eV inside the valence band, (0/−2) lies 2.50 eV above the valence-band top, the uncounted state at a charge of +4 misses being stable by 5.17 eV and the uncounted state at a charge of +1 misses being stable by 0.45 eV. A carrier in a wide orbital is counted from its band edge there, and moves with it from r²SCAN to HSE06. The energy of so spread a hole depends on the cell. At its one k-point, the perfect crystal's highest filled level lies 0.05 eV below the valence-band top. The formation energy in mid-gap is then 4.69 eV, under the conditions of growth that favour the defect most."], "on_the_method": {"known_error": "This sort of defect wasn't checked systematically, but donors' levels deeper than 0.1 eV were 0.4 eV from measured ones on average, and anion vacancies' 0.6 eV; formation energies were 0.5 eV off for Schottky and Frenkel pairs, nearly all in halides, and a like calculation of neutral oxygen vacancies was 0.8 eV off."}}, "run_times": {"this_property": ["Our DFT code, r²SCAN single point (36 atoms, 24 k-points): 14 s on 4 vCPUs (AMD EPYC).", "Our DFT code, r²SCAN single point (36 atoms, 96 k-points): 9 s on 16 vCPUs (AMD EPYC).", "Our DFT code, r²SCAN single point with band energies, 2 runs (36 atoms, 24 k-points): 8 s (bands at 28 k-points) and 24 s (bands at 66 k-points) on 16 vCPUs.", "Our DFT code, HSE06 single point with band energies (36 atoms, 16 k-points, bands at 1 k-point): 1.8 min on 16 vCPUs (Intel Xeon).", "Our DFT code, r²SCAN single point with band energies (36 atoms, 54 k-points, bands at 4 k-points): 10 s on 16 vCPUs (Intel Xeon).", "Our DFT code, r²SCAN DFPT Γ-point phonons, permittivity and Born charges with their ground state (36 atoms, 24 k-points, further k-points of its own for the field's response): 1.8 min on 16 vCPUs (Intel Xeon).", "pydefect, finite-size charge corrections, 22 runs: 2 to 3 s each on 4 vCPUs, summing to 49 s.", "Its runs, timed or not, include those on the perfect crystal, and any on an element, but not those behind its hull of competing phases."]}}